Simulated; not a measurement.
{"property": "hyperfine couplings of a paramagnetic defect, as ESR and ENDOR would see them", "host": "wurtzite GaN", "formula": "GaN", "defect": "B on a site of Ga next to Mn on a site of Ga", "symbol": "B_Ga–Mn_Ga", "charge": 2, "spin_S": "1", "method": "Every coupling is calculated by DFT, and not measured, in the plane-wave PAW program VASP 6.6.1 (a patched build), with the tensors as in Szász, Hornos, Marsman and Gali (Phys. Rev. B 88, 075202). Each is under its method's name: the screened hybrid HSE06; DD-PBE0, an unscreened hybrid with a share of 1/ε∞ = 0.184 of exact exchange (with ε∞ from r²SCAN in our DFT code); the meta-GGA r²SCAN; or the GGA PBEsol. With less exact exchange a trapped carrier tends to spread further. The cell has 156 sites, on r²SCAN's lattice from our DFT code, with the Γ point alone, a cutoff of 405 eV and the PAW files B, Ga_d_GW, Mn_pv and N. The starting structure and the spin came from an earlier search over sites, shapes and spins, in r²SCAN and HSE06 in our DFT code. HSE06 relaxed it at that spin, aiming at forces under 0.05 eV/Å. Each method was then made self-consistent at that one structure and spin, from HSE06's orbitals. To show the one k-point's error, which is probably smaller in the hybrids, PBEsol was also run on a 2×2×2 Monkhorst–Pack mesh. The contact term includes VASP's perturbative term for the core's polarisation at B, Mn and N, which VASP finds with a GGA's potential in every method. It leaves out the frozen core's polarisation at Ga. No zero-field splitting is given, since this method can't give one for spins on heavier atoms or on separate anions. The calculation is scalar-relativistic, with no spin–orbit coupling, and so has no g shift and no orbital term. It has no vibrations either. Nuclear spins, moments and abundances are from EasySpin's table, after Stone (IAEA INDC(NDS)-0658 and 0650).", "lab_check": "For transition-metal guests' own nuclei, the method missed its check against 28 measured couplings: HSE06's median error in a coupling's size was 39%, with 8 within 30%. DD-PBE0's was 39%, r²SCAN's 51% and PBEsol's 48%. Even the 16 d³ and d⁵ ions of V to Fe, which have little orbital moment, were all too small in size in HSE06, by 30 to 57%. The 5 d⁷ and d⁸ ions of Co, Ni and Cu, whose orbital term is left out, were all too large, by 15 to 216%. For nuclei other than transition-metal guests' own, the method passed its check against 73 measured couplings of 45 centres: HSE06's median error in a coupling's size was 7%, with 65 within 30%. DD-PBE0's was 7%, r²SCAN's 10% and PBEsol's 19%. HSE06's median error in 16 measured quadrupole couplings' sizes was 8%, and 58 of 71 centres had the point group of their source's model. Signs weren't checked, and many of the measured values were read from abstracts or from others' tables. Another 8 measured centres have no finished calculation.", "known_error": "In tests in HSE06 on a few centres, the largest coupling of the atom with the most spin changed by up to 7% in a cell twice as large (5 centres, in SiC, AlN, Si₃N₄ and HfO₂), by up to 3% with a higher cutoff and finer grids (9 centres), and by under 1% when relaxed further (10). In the first two of those tests, weaker couplings changed by up to 11% and 6%. All of those were at the Γ point. For five more centres in smaller cells of InGaZnO₄, In₂O₃ and ZnO, three of them at a mean-value point, the higher cutoff and finer grids changed none by over 4%. In narrower gaps the spin reaches further, and the errors are larger: for Se⁺ in Si, in PBEsol, 512 sites on a mesh changed the nearest Si's coupling by about 20%, and a weaker one by over a factor of two. Each PAW file was tested on a few small radicals or free ions, against all-electron X2C in PySCF in the same functional, with the coupling's operator by our own code. Each isotope below has VASP's error in a for the worst test with s-like spin, and for the worst with pure p or d spin, whose a comes from polarisation alone, where there was such a test. Those errors are percentages of the all-electron HSE06 value, and a positive one lies on the side away from zero. With p or d spin, much of r²SCAN's and PBEsol's difference from HSE06 in a is this error in the core's treatment, so b and the atoms' spins compare the functionals more fairly. The field gradients weren't tested in that way. Quadrupole couplings of B, Zn, Ga, Ge and In may be somewhat off. Searching 61 defects again, with three times the random moves, found a lower state at 7 of their 183 stable charges (4%).", "definitions": "Couplings are for H = S·A·I, with the state's whole spin S, and include the sign of the isotope's magnetic moment. The isotropic part a is the contact term. The axial part b is half of the dipolar principal value of largest size, so an axial tensor has a + 2b along its axis and a − b across it. At g = 2, 28.0 MHz splits a line by 1 mT. Vzz is the electric field gradient's principal value of largest size, and η is |Vxx − Vyy|/|Vzz|. In the methods other than HSE06, b and Vzz are from the principal values whose axes lie nearest to HSE06's. An atom's spin is the net spin, in electrons, of all the space that is nearer to it than to any other atom, so a vacancy's is shared among its neighbours. The parts by angular momentum are those within its PAW sphere, which misses much of a diffuse orbital and can take in some of a neighbour's. Places are in Å from the defect's middle. They and the axes are in the Cartesian frame of the primitive cell below. A small v is a vacancy.", "notes": ["Spin lies in the d shell of Mn. Except in high-spin d⁵ and octahedral d³, the missing orbital term can change its couplings by up to a factor of three, or even their sign."], "structure_in_HSE06": {"in_words": "One B lies 0.51 Å from a 4-fold site of Ga, with 3 N at 1.53 Å. One Mn lies on a 4-fold site of Ga, with 4 N at 1.69 to 1.85 Å. Those two atoms are 3.64 Å apart.", "atoms_as_element_x_y_z_spin": ["B -1.03 -0.59 1.38 0.00", "Mn 1.03 0.59 -1.38 2.17", "N -2.01 0.37 0.71 0.00", "N -0.68 -1.92 0.71 0.00", "N -0.70 -0.41 2.87 0.00", "N 1.16 0.67 0.30 -0.09", "N 2.52 -0.28 -2.01 -0.05", "N 1.01 2.32 -2.01 -0.05", "N -0.49 -0.28 -1.98 -0.05"]}, "spin_on_all_atoms_by_element": {"HSE06": {"B": 0.0, "Ga": 0.09, "Mn": 2.17, "N": -0.26}, "DD-PBE0": {"B": 0.0, "Ga": 0.09, "Mn": 2.03, "N": -0.12}, "r²SCAN": {"B": 0.0, "Ga": 0.1, "Mn": 1.93, "N": -0.03}, "PBEsol": {"B": 0.0, "Ga": 0.12, "Mn": 1.74, "N": 0.14}, "PBEsol on the mesh": {"B": 0.0, "Ga": 0.12, "Mn": 1.73, "N": 0.15}}, "isotopes": {"⁵⁵Mn": {"I": "5/2", "γ/2π_MHz/T": 10.529, "Q_barn": 0.33, "natural_abundance_percent": 100.0, "tests_on_radicals": {"with pure d spin": {"all_electron_a_in_HSE06_MHz": -291, "VASP's_error_percent": {"HSE06": -9, "r²SCAN": 13, "PBEsol": 0}}}}, "¹¹B": {"I": "3/2", "γ/2π_MHz/T": 13.663, "Q_barn": 0.04059, "natural_abundance_percent": 80.1, "tests_on_radicals": {"with s-like spin": {"all_electron_a_in_HSE06_MHz": 375, "VASP's_error_percent": {"HSE06": 1, "r²SCAN": 2, "PBEsol": 4}}, "with pure p spin": {"all_electron_a_in_HSE06_MHz": -22.0, "VASP's_error_percent": {"HSE06": 99, "r²SCAN": -81, "PBEsol": 5}}, "VASP's_error_in_b_in_HSE06_percent": 2}}, "⁶⁹Ga": {"I": "3/2", "γ/2π_MHz/T": 10.248, "Q_barn": 0.171, "natural_abundance_percent": 60.108, "tests_on_radicals": {"with s-like spin": {"all_electron_a_in_HSE06_MHz": 1783, "VASP's_error_percent": {"HSE06": -1, "r²SCAN": -3, "PBEsol": 0}}, "with pure p spin": {"all_electron_a_in_HSE06_MHz": -310, "VASP's_error_percent": {"HSE06": 22, "r²SCAN": 31, "PBEsol": 5}}, "VASP's_error_in_b_in_HSE06_percent": -2}}, "¹⁴N": {"I": "1", "γ/2π_MHz/T": 3.078, "Q_barn": 0.02044, "natural_abundance_percent": 99.632, "tests_on_radicals": {"with s-like spin": {"all_electron_a_in_HSE06_MHz": 127, "VASP's_error_percent": {"HSE06": 2, "r²SCAN": 13, "PBEsol": 5}}, "with pure p spin": {"all_electron_a_in_HSE06_MHz": 26.2, "VASP's_error_percent": {"HSE06": 6, "r²SCAN": 67, "PBEsol": 22}}, "VASP's_error_in_b_in_HSE06_percent": 3}}}, "about_the_shells": "No symmetry was imposed on the runs. The approximate point group has those of the crystal's operations that keep the nearby atoms within 0.07 Å (0.2 Å in a flexible network, if its bonds match), and the main spins and their couplings within 15%, in HSE06 or on a mesh if one was run. Spins and tensors are averaged over it, since the supercell and its k-point often have less symmetry than the defect. Where they split like nuclei by more than that, the group found is too low. A shell is the nuclei of one element that lie about as far from the defect's middle and whose principal values match within about 5% of the largest, by symmetry or by chance. Its values are their mean, and its place, neighbours and axis are those of one of them. Only the defect's own atoms, those with the most spin and the most strongly coupled are given, and none that lies nearly as close to the defect's image in the next cell. The values are for one frozen structure, whose spin can be gathered on fewer atoms than ESR finds. A real centre that hops or tunnels between like distortions shows their average, and one on another of the host's sites may differ.", "approximate_point_group": "Cs", "shells": [{"nucleus": "⁵⁵Mn", "count": 1, "role": "the defect's own and the one with the most spin in HSE06", "place_Å": "1.03 0.59 -1.38", "neighbours": "4 N at 1.69 to 1.85 Å", "spin_on_each_atom": {"HSE06": 2.167, "DD-PBE0": 2.027, "r²SCAN": 1.925, "PBEsol": 1.739, "PBEsol on the mesh": 1.727}, "spin_in_its_sphere_in_HSE06": {"s": 0.015, "p": -0.001, "d": 2.123}, "isotropic_a_MHz": {"HSE06": -76.9, "DD-PBE0": -81.0, "r²SCAN": -59.8, "PBEsol": -82.5, "PBEsol on the mesh": -82.0}, "core's_part_of_a_in_HSE06_MHz": -265, "axial_b_MHz": {"HSE06": -30.8, "DD-PBE0": -30.1, "r²SCAN": -26.9, "PBEsol": -27.6, "PBEsol on the mesh": -27.8}, "principal_values_in_HSE06_MHz": [-138, -65.0, -27.2], "axis_of_b_in_HSE06": "0.08 0.05 1.00", "quadrupole_coupling_eQVzz/h_MHz": {"HSE06": 23.0, "DD-PBE0": 21.1, "r²SCAN": 18.7, "PBEsol": 16.9, "PBEsol on the mesh": 17.4}, "η_in_HSE06": 0.8}, {"nucleus": "¹¹B", "count": 1, "role": "the defect's own", "place_Å": "-1.03 -0.59 1.38", "from_the_nearest_atom_with_the_most_spin_Å": 3.64, "neighbours": "3 N at 1.53 Å", "spin_on_each_atom": {"HSE06": 0.002, "DD-PBE0": 0.002, "r²SCAN": 0.002, "PBEsol": 0.003, "PBEsol on the mesh": 0.002}, "spin_in_its_sphere_in_HSE06": {"p": 0.001}, "isotropic_a_MHz": {"HSE06": -0.12, "DD-PBE0": -0.14, "r²SCAN": -0.1, "PBEsol": -0.12, "PBEsol on the mesh": -0.17}, "core's_part_of_a_in_HSE06_MHz": -0.05, "axial_b_MHz": {"HSE06": 0.54, "DD-PBE0": 0.53, "r²SCAN": 0.53, "PBEsol": 0.51, "PBEsol on the mesh": 0.5}, "principal_values_in_HSE06_MHz": [0.97, -0.68, -0.65], "axis_of_b_in_HSE06": "-0.57 -0.33 0.75", "quadrupole_coupling_eQVzz/h_MHz": {"HSE06": 3.64, "DD-PBE0": 3.58, "r²SCAN": 3.58, "PBEsol": 3.32, "PBEsol on the mesh": 3.32}, "η_in_HSE06": 0.0}, {"nucleus": "⁶⁹Ga", "count": 2, "place_Å": "2.64 -0.36 1.17", "from_the_nearest_atom_with_the_most_spin_Å": 3.16, "neighbours": "4 N at 1.92 to 2.00 Å", "spin_on_each_atom": {"HSE06": 0.009, "DD-PBE0": 0.01, "r²SCAN": 0.011, "PBEsol": 0.012, "PBEsol on the mesh": 0.012}, "spin_in_its_sphere_in_HSE06": {"s": 0.004, "p": 0.007}, "isotropic_a_MHz": {"HSE06": 33.3, "DD-PBE0": 30.2, "r²SCAN": 34.0, "PBEsol": 30.4, "PBEsol on the mesh": 30.2}, "axial_b_MHz": {"HSE06": 2.0, "DD-PBE0": 2.25, "r²SCAN": 2.45, "PBEsol": 2.91, "PBEsol on the mesh": 2.84}, "principal_values_in_HSE06_MHz": [37.3, 31.5, 31.1], "axis_of_b_in_HSE06": "0.71 -0.41 0.57", "quadrupole_coupling_eQVzz/h_MHz": {"HSE06": 27.9, "DD-PBE0": 27.8, "r²SCAN": 26.6, "PBEsol": 26.7, "PBEsol on the mesh": 26.9}, "η_in_HSE06": 0.31}, {"nucleus": "⁶⁹Ga", "count": 2, "place_Å": "4.20 0.60 -1.38", "from_the_nearest_atom_with_the_most_spin_Å": 3.18, "neighbours": "4 N at 1.93 to 2.01 Å", "spin_on_each_atom": {"HSE06": 0.009, "DD-PBE0": 0.009, "r²SCAN": 0.01, "PBEsol": 0.011, "PBEsol on the mesh": 0.011}, "spin_in_its_sphere_in_HSE06": {"s": 0.003, "p": 0.007}, "isotropic_a_MHz": {"HSE06": 28.7, "DD-PBE0": 27.4, "r²SCAN": 30.3, "PBEsol": 30.8, "PBEsol on the mesh": 31.0}, "axial_b_MHz": {"HSE06": 2.15, "DD-PBE0": 2.28, "r²SCAN": 2.4, "PBEsol": 2.75, "PBEsol on the mesh": 2.72}, "principal_values_in_HSE06_MHz": [33.0, 26.8, 26.3], "axis_of_b_in_HSE06": "0.87 0.36 0.35", "quadrupole_coupling_eQVzz/h_MHz": {"HSE06": 19.9, "DD-PBE0": 19.7, "r²SCAN": 19.1, "PBEsol": 18.9, "PBEsol on the mesh": 18.8}, "η_in_HSE06": 0.27}, {"nucleus": "⁶⁹Ga", "count": 2, "place_Å": "-0.63 3.32 -1.37", "from_the_nearest_atom_with_the_most_spin_Å": 3.19, "neighbours": "4 N at 1.93 to 2.03 Å", "spin_on_each_atom": {"HSE06": 0.008, "DD-PBE0": 0.008, "r²SCAN": 0.009, "PBEsol": 0.01, "PBEsol on the mesh": 0.01}, "spin_in_its_sphere_in_HSE06": {"s": 0.003, "p": 0.006}, "isotropic_a_MHz": {"HSE06": 27.7, "DD-PBE0": 26.6, "r²SCAN": 30.0, "PBEsol": 30.8, "PBEsol on the mesh": 31.5}, "axial_b_MHz": {"HSE06": 1.91, "DD-PBE0": 2.09, "r²SCAN": 2.29, "PBEsol": 2.62, "PBEsol on the mesh": 2.59}, "principal_values_in_HSE06_MHz": [31.6, 26.0, 25.7], "axis_of_b_in_HSE06": "0.73 -0.61 -0.31", "quadrupole_coupling_eQVzz/h_MHz": {"HSE06": 22.0, "DD-PBE0": 21.8, "r²SCAN": 21.0, "PBEsol": 20.8, "PBEsol on the mesh": 20.7}, "η_in_HSE06": 0.26}, {"nucleus": "⁶⁹Ga", "count": 2, "place_Å": "-2.15 0.54 -1.29", "from_the_nearest_atom_with_the_most_spin_Å": 3.18, "neighbours": "4 N at 1.94 to 2.02 Å", "spin_on_each_atom": {"HSE06": 0.006, "DD-PBE0": 0.006, "r²SCAN": 0.007, "PBEsol": 0.008, "PBEsol on the mesh": 0.008}, "spin_in_its_sphere_in_HSE06": {"s": 0.003, "p": 0.005}, "isotropic_a_MHz": {"HSE06": 25.3, "DD-PBE0": 23.8, "r²SCAN": 26.3, "PBEsol": 26.1, "PBEsol on the mesh": 26.7}, "axial_b_MHz": {"HSE06": 1.6, "DD-PBE0": 1.7, "r²SCAN": 1.8, "PBEsol": 2.01, "PBEsol on the mesh": 2.04}, "principal_values_in_HSE06_MHz": [28.5, 23.8, 23.5], "axis_of_b_in_HSE06": "0.92 -0.25 -0.31", "quadrupole_coupling_eQVzz/h_MHz": {"HSE06": 18.3, "DD-PBE0": 18.2, "r²SCAN": 17.7, "PBEsol": 17.3, "PBEsol on the mesh": 17.3}, "η_in_HSE06": 0.23}, {"nucleus": "⁶⁹Ga", "count": 2, "place_Å": "2.58 -0.34 -4.02", "from_the_nearest_atom_with_the_most_spin_Å": 3.2, "neighbours": "4 N at 1.93 to 2.02 Å", "spin_on_each_atom": {"HSE06": 0.006, "DD-PBE0": 0.006, "r²SCAN": 0.007, "PBEsol": 0.007, "PBEsol on the mesh": 0.007}, "spin_in_its_sphere_in_HSE06": {"s": 0.002, "p": 0.004}, "isotropic_a_MHz": {"HSE06": 20.5, "DD-PBE0": 19.3, "r²SCAN": 21.6, "PBEsol": 21.1, "PBEsol on the mesh": 20.9}, "axial_b_MHz": {"HSE06": 1.51, "DD-PBE0": 1.61, "r²SCAN": 1.7, "PBEsol": 1.91, "PBEsol on the mesh": 1.93}, "principal_values_in_HSE06_MHz": [23.5, 19.0, 18.9], "axis_of_b_in_HSE06": "-0.21 0.13 0.97", "quadrupole_coupling_eQVzz/h_MHz": {"HSE06": 24.3, "DD-PBE0": 24.1, "r²SCAN": 23.5, "PBEsol": 23.1, "PBEsol on the mesh": 23.1}, "η_in_HSE06": 0.06}, {"nucleus": "¹⁴N", "count": 1, "place_Å": "1.16 0.67 0.30", "from_the_nearest_atom_with_the_most_spin_Å": 1.69, "neighbours": "1 Mn at 1.69 Å and 2 Ga at 2.00 Å", "spin_on_each_atom": {"HSE06": -0.087, "DD-PBE0": -0.038, "r²SCAN": -0.01, "PBEsol": 0.042, "PBEsol on the mesh": 0.043}, "spin_in_its_sphere_in_HSE06": {"s": -0.005, "p": -0.078}, "isotropic_a_MHz": {"HSE06": -4.07, "DD-PBE0": -2.98, "r²SCAN": -1.62, "PBEsol": -1.32, "PBEsol on the mesh": -1.29}, "core's_part_of_a_in_HSE06_MHz": 2.75, "axial_b_MHz": {"HSE06": -1.89, "DD-PBE0": -1.78, "r²SCAN": -1.7, "PBEsol": -1.43, "PBEsol on the mesh": -1.48}, "principal_values_in_HSE06_MHz": [-7.85, -3.46, -0.89], "axis_of_b_in_HSE06": "0.04 0.02 1.00", "quadrupole_coupling_eQVzz/h_MHz": {"HSE06": 0.9, "DD-PBE0": 0.79, "r²SCAN": 0.77, "PBEsol": 0.41, "PBEsol on the mesh": 0.41}, "η_in_HSE06": 0.03}], "agreement_between_methods": {"about": "Each is against HSE06. The overlap is 1 − Σ|s − s′|/Σ(|s| + |s′|) over all atoms, and is 1 where their spins are the same. The counts and the mean are over the shells above that have a principal value of 5 MHz or more in HSE06, and the mean is of the changes' sizes, in the principal value whose axis lies nearest to that of HSE06's largest.", "DD-PBE0": {"overlap_of_the_atoms'_spins": 0.94, "shells_with_the_same_sign_of_a": "7 of 7", "same_strongest_shell": true, "mean_change_in_the_largest_principal_value_percent": 6}, "r²SCAN": {"overlap_of_the_atoms'_spins": 0.9, "shells_with_the_same_sign_of_a": "7 of 7", "same_strongest_shell": true, "mean_change_in_the_largest_principal_value_percent": 12}, "PBEsol": {"overlap_of_the_atoms'_spins": 0.81, "shells_with_the_same_sign_of_a": "7 of 7", "same_strongest_shell": true, "mean_change_in_the_largest_principal_value_percent": 12}}, "host_crystal": {"space_group": "P6_3mc", "primitive_cell_Å": ["3.1839 0.0000 0.0000", "-1.5920 2.7574 0.0000", "0.0000 0.0000 5.1846"], "supercell_matrix": [[3, -1, 1], [-2, -3, 2], [1, -2, -2]], "nearest_image_Å": 12.6}, "run_times": ["a rough start in PBEsol or PBEsol+U, an HSE06 relaxation, and the couplings in HSE06 and then in the three other methods, and in PBEsol on a mesh, in VASP (156 atoms): 11,021 s on 32 vCPUs (AMD EPYC)."]}